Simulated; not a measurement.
{"formula": "Cs2NaBiCl6", "space_group": "Fm-3m", "property": "shifts of the vibrations at Γ with pressure", "method": {"name": "harmonic modes at Γ, from force constants by displacements in r²SCAN+rVV10, in cells with 2% less and more volume, with the shape and atoms relaxed", "program": "The DFT code, with our own scripts for the modes and their slopes", "known_error": "In our tests on 14 insulators without moments, half of 62 measured slopes, all under 10 cm⁻¹ per GPa, were met within 0.4, and nine in ten within 1.1."}, "notes": ["A Grüneisen parameter is −d ln ν/d ln V, and a slope is that times the frequency over the bulk modulus, both at zero pressure and 0 K.", "A line whose frequency is imaginary or zero is given no shift.", "Under 50 cm⁻¹ neither a Grüneisen parameter nor a slope counts as a value, since a small error in the forces can change them much.", "In our tests, two codes' Grüneisen parameters differed by up to 0.15 for lines above 170 cm⁻¹, and mostly by up to 0.4 for those from 90 to 150, and none under 90 was compared. For a line near 90 cm⁻¹ that pressure softens fast, they were −5.9 and −4.4.", "Polar modes are taken at their transverse frequencies.", "A negative frequency is an imaginary one.", "The vibrations are calculated without spin–orbit coupling, which can shift them with such heavy atoms.", "The remaining notes are on the crystal's structure and ground state.", "Without spin–orbit coupling, the gap in r²SCAN+rVV10 of a compound of Pb, Bi or Po can be far wider than the real one, as it is in PbTe and Bi₂Te₃.", "With spin–orbit coupling a gap in r²SCAN+rVV10 is usually too narrow, so it needn't be nearer the real one than the gap without."], "caution": "Some of these results are doubtful; see the notes after them.", "structure": {"cell": {"a": 10.767}, "sites": [["Cs", "8c", 0.25, 0.25, 0.25], ["Na", "4a", 0, 0, 0], ["Bi", "4b", 0.5, 0.5, 0.5], ["Cl", "24e", 0.2502, 0, 0]], "relaxed_in": "r²SCAN+rVV10", "starting_structure": "a measured one from the Crystallography Open Database"}, "values": {"highest_mode_slope_cm-1_per_GPa": 14.5, "highest_mode_gruneisen_parameter": 1.19, "least_gruneisen_parameter_of_modes_from_50_cm-1": 0.1, "modes": [{"frequency_cm-1": -18, "symmetry": "T1g", "allowed_in": "neither Raman nor infrared", "gruneisen_parameter": null, "slope_cm-1_per_GPa": null, "kinetic_energy_and_motion": "Cl 100%; turns BiCl₆ groups"}, {"frequency_cm-1": 43, "symmetry": "T2g", "allowed_in": "Raman", "gruneisen_parameter": null, "slope_cm-1_per_GPa": null, "kinetic_energy_and_motion": "Cs 100%"}, {"frequency_cm-1": 48, "symmetry": "T1u", "allowed_in": "infrared", "gruneisen_parameter": null, "slope_cm-1_per_GPa": null, "kinetic_energy_and_motion": "Cs 62%, Bi 22%"}, {"frequency_cm-1": 68, "symmetry": "T2u", "allowed_in": "neither Raman nor infrared", "gruneisen_parameter": 1.1, "slope_cm-1_per_GPa": 3.1, "kinetic_energy_and_motion": "Cl 100%; bends BiCl₆ groups"}, {"frequency_cm-1": 84, "symmetry": "T1u", "allowed_in": "infrared", "gruneisen_parameter": 0.1, "slope_cm-1_per_GPa": 0.3, "kinetic_energy_and_motion": "Cl 75%, Bi 20%; bends BiCl₆ groups"}, {"frequency_cm-1": 108, "symmetry": "T2g", "allowed_in": "Raman", "gruneisen_parameter": 0.9, "slope_cm-1_per_GPa": 4.3, "kinetic_energy_and_motion": "Cl 100%; bends BiCl₆ groups"}, {"frequency_cm-1": 180, "symmetry": "T1u", "allowed_in": "infrared", "gruneisen_parameter": 1.46, "slope_cm-1_per_GPa": 11.1, "kinetic_energy_and_motion": "Na 67%, Bi 22%"}, {"frequency_cm-1": 221, "symmetry": "T1u", "allowed_in": "infrared", "gruneisen_parameter": 2.86, "slope_cm-1_per_GPa": 26.8, "kinetic_energy_and_motion": "Cl 70%, Na 24%; stretches Bi–Cl antisymmetrically"}, {"frequency_cm-1": 235, "symmetry": "Eg", "allowed_in": "Raman", "gruneisen_parameter": 1.55, "slope_cm-1_per_GPa": 15.5, "kinetic_energy_and_motion": "Cl 100%; stretches Bi–Cl antisymmetrically"}, {"frequency_cm-1": 287, "symmetry": "A1g", "allowed_in": "Raman", "gruneisen_parameter": 1.19, "slope_cm-1_per_GPa": 14.5, "kinetic_energy_and_motion": "Cl 100%; stretches Bi–Cl symmetrically"}], "bulk_modulus_GPa": 24}, "ground_state": {"method": "r²SCAN+rVV10", "program": "dft", "energy_above_hull_meV_per_atom": 0, "magnetic_order": "none"}, "notes_on_the_results": {"notes": ["The lowest frequency is too near zero to tell whether the crystal would distort, since for such a vibration a real one under 21 cm⁻¹ can't be told from an imaginary one.", "Its harmonic spectrum, by frozen waves, has a mode of 18i cm⁻¹ at Γ, so the crystal may distort at 0 K, and all of this is for the undistorted structure."]}, "run_times": {"this_property": ["r²SCAN+rVV10 relaxation in a fixed cell, 3 runs (10 atoms, 5×5×5 k-mesh): from 6 s (2 steps) to 9 s (3 steps) on 16 vCPUs (AMD EPYC), summing to 22 s.", "r²SCAN+rVV10 finite-difference Γ-point phonons with their ground state, 3 runs (10 atoms, 3×3×3 k-mesh): 23 to 32 s each on 16 vCPUs (Intel Xeon), summing to 81 s.", "Together these used 27 vCPU-minutes."]}}